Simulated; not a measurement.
{"title": "On α-AlF₃(01-12) at its fivefold site, Al(C₂H₅)₃ hands one C₂H₅ to one Al atom, and leaves with one of the surface's halogen atoms", "sort": "barrier of a ligand exchange", "process": "A model of a step in thermal atomic layer etching. Materials and reagents are varied systematically, so this pair needn't be a known or workable etch.", "equation": "F* + Al(C₂H₅)₃ → C₂H₅* + AlF(C₂H₅)₂", "notation": "A star marks what is bound to the surface. Each gas is the one written molecule, though some would condense or form dimers, as those of Al and Ga do strongly.", "surface": "α-AlF₃(01-12) at its fivefold site. The reacting atom is one of the top Al atoms, chosen for its low coordination. It starts with 5 F as neighbours, of which no F is terminal. Only paths that hand the ligand to that atom were searched.", "series": [{"series": "On fluorides and fluorinated surfaces, Al(C₂H₅)₃ hands one C₂H₅ to a metal atom, and leaves with one of the surface's halogen atoms", "what_changes": "the surface", "here": "α-AlF₃(01-12) at its fivefold site"}, {"series": "On surfaces of AlF₃, Al(C₂H₅)₃ hands one C₂H₅ to a metal atom, and leaves with one of the surface's halogen atoms", "what_changes": "the face or the site", "here": "α-AlF₃(01-12) at its fivefold site"}, {"series": "On the fivefold site of the (01-12) face of a trifluoride of corner-sharing octahedra, Al(C₂H₅)₃ hands one C₂H₅ to a metal atom, and leaves with one of the surface's halogen atoms", "what_changes": "the compound", "here": "AlF₃"}, {"series": "On α-AlF₃(01-12) at its fivefold site, AlL₃ hands one L to one Al atom, and leaves with one of the surface's halogen atoms", "what_changes": "the ligand L", "here": "C₂H₅"}], "method": {"slab": "The slab was cut from the crystal, at r²SCAN+rVV10's lattice, as a stoichiometric and nonpolar one whose ending the learned potential PET-MAD chose. Both its sides were relaxed in r²SCAN+rVV10 before its lowest atoms were held. For this record DFT relaxed all but the 56 held atoms of the slab's 192 (Al₄₈F₁₄₄), in a periodic cell of 13.87 by 13.87 Å at 88° (1.92 nm²) that is 27.5 Å high.", "dft": "Plane-wave PAW DFT, with a cutoff of 570 eV (around which the plane waves fade out), the Γ point alone, Gaussian smearing of 0.02 eV and a dipole correction. Each gas is one molecule in a box, at the same cutoff. Structures were converged on r²SCAN+rVV10's own forces, to 0.03 eV/Å unless a doubt says otherwise, by our optimiser, in which a learned potential only chooses the next point. Each energy is then a single point with a search for lower electronic states, magnetic ones included. The values in HSE06-D3(BJ), rev-vdW-DF2, RPBE and ωB97M-V are such single points on r²SCAN+rVV10's structures, and not those methods' own minima or saddles. RPBE has no dispersion term, so can put a state that dispersion binds, as it does a large adsorbed molecule, far too high.", "search": "Paths were searched with the potential PET-MAD (PET-MAD-S 1.6, learned from r²SCAN without spin), with D3(BJ) added. From 48 choices of reacting atoms it relaxed 336 poses with the bonds half made, tried to climb from 66 of them to saddles, and drove the bonds from 30 other starts, and found 41 paths, repeats included. The choices were of these sorts: Al goes to a terminal F that isn't bonded to that Al atom; Al goes to a bridging F of the same Al atom; Al goes to a bridging F that isn't bonded to that Al atom. 3 of the lowest paths were then tried in the DFT run that was kept. The record gives one that runs downhill from the gas if there is one, and otherwise the lowest, preferring those without side reactions. Each saddle has a negative curvature in DFT, and was followed down on both sides. A lower path, or another reaction altogether, may exist. Any barrier between the gas and the path's start wasn't searched for in DFT. Where a path's products lie above its saddle, it was ranked mostly by their energy in the potential. The potential also searched for deeper bound states, from about 30 starts in which the ligand had already passed.", "zero_point_terms": "They are harmonic, from the vibrations of 14 atoms at and around the reacting bonds, with all the others held. None is given for a value whose free molecule isn't wholly among those atoms.", "warnings": "The optimiser's points go through the program's interface for dynamics, which can warn of a trajectory's energy whenever the search jumps to an unrelated structure. A real change of electronic state at a given structure shows against its single point, and is then listed as a doubt."}, "known_errors": ["This sort missed our check against the temperatures at which chlorosilanes begin to exchange Cl for F on fluoride powders, which tests only an order. Over 14 cases, the path's highest point over the free reagent in r²SCAN+rVV10 put 16 of 22 like pairs (73%) in the measured order, where the mark was 75% and chance gives 50%. No other reagent or sort of surface was tested. Si(CH₃)₄, which doesn't react, lay above SiCl₄ on 5 of the 5 fluorides that have both values, where the mark was 5 of 6. No single step's measured barrier was found.", "A search with twice the effort and another seed led DFT to a highest saddle or a product over 0.1 eV lower in 8 of 28 repeated cases (by up to 1.19 eV), and to another sort of outcome in 3. On bare oxides alone, it found a lower one in 4 of 7. A finer k-mesh changed 14 cases' energies by 0.003 eV on average (0.4% of their mean size), and by at most 0.01.", "Molecules and crystals passed our check of the changes between like cases, against measured or tabulated enthalpies, which include the vibrations that these energies lack. r²SCAN+rVV10's mean errors, with their shares of the enthalpies' mean size, were 0.17 eV (5%) for 19 sublimations of halides, 0.10 eV (9%) for 13 gaseous dimers and adducts, 0.31 eV (33%) for 9 gas reactions that each exchange two to four F for Cl (half of it from InF₃ alone) and 0.33 eV (35%) for 4 reactions that form gaseous acetylacetonates. In the first two groups its values mostly lie above the enthalpies. On r²SCAN+rVV10's structures the four shares were 4, 8, 50 and 52% in HSE06-D3(BJ); 11, 10, 39 and 46% in rev-vdW-DF2; 43, 42, 41 and 53% in RPBE; 4, 5, 35 and 24% in ωB97M-V.", "Energies are electronic ones, extrapolated to no smearing, with no zero-point, thermal or entropy terms and no spin–orbit coupling. They hold for this slab and coverage, and the slab's size wasn't varied for this case."], "doubts": ["Some of these results are doubtful; see the notes after them."], "reacting_bonds": {"site_and_mechanism": "Al goes to a bridging F of the same Al atom", "bonds_to_form": ["C201–Al16", "Al193–F101"], "bonds_to_break": ["Al193–C201"], "bonds_free_to_break_or_stay": ["F101–Al16"]}, "outcome": "Two saddles were found on the path. This path's largest rise is from the adsorbed complex to the products apart. Off this path, a larger rise is the leaving molecule's desorption (with any later settling of the surface), after the exchange, from the most strongly bound state that a separate search found.", "values": [{"quantity": "barrier", "definition": "The energy of saddle 2 less that of the adsorbed complex. It's the path's largest rise from a minimum to a later saddle. The path itself starts 0.76 eV above the latter, and no barrier between those two was calculated.", "eV": {"r²SCAN+rVV10": 0.86, "HSE06-D3(BJ)": 0.94, "rev-vdW-DF2": 0.79, "RPBE": 0.96, "ωB97M-V": 0.8}, "agreement": "The slab's 4 methods with dispersion span 0.15 eV, or 17% of r²SCAN+rVV10's value.", "zero_point_term_to_add_eV": {"r²SCAN+rVV10": -0.01}}, {"quantity": "saddle's energy from the gas", "definition": "The energy of saddle 2 less that of the reactants apart. It's negative where the saddle lies below the gas's level.", "eV": {"r²SCAN+rVV10": -1.46, "HSE06-D3(BJ)": -1.2, "rev-vdW-DF2": -1.11, "RPBE": 0.61, "ωB97M-V": -1.42}, "agreement": "The slab's 4 methods with dispersion agree on the sign, and span 0.35 eV, or 24% of r²SCAN+rVV10's value. RPBE, without dispersion, has the opposite sign to r²SCAN+rVV10."}, {"quantity": "reverse barrier", "definition": "The energy of saddle 1 less that of intermediate 2. It's the largest such rise on the way back from the path's end.", "eV": {"r²SCAN+rVV10": 0.13, "HSE06-D3(BJ)": 0.15, "rev-vdW-DF2": 0.18, "RPBE": 0.23, "ωB97M-V": 0.15}, "agreement": "The slab's 4 methods with dispersion span 0.05 eV, or 38% of r²SCAN+rVV10's value.", "zero_point_term_to_add_eV": {"r²SCAN+rVV10": -0.03}}, {"quantity": "largest rise", "definition": "Each method's own largest rise from one state to a later one, between the reactants and the products, among the path's states that it calculated. In r²SCAN+rVV10 it's from the adsorbed complex to the products apart.", "eV": {"r²SCAN+rVV10": 3.31, "HSE06-D3(BJ)": 3.15, "rev-vdW-DF2": 2.85, "RPBE": 1.65, "ωB97M-V": 3.2}, "agreement": "The slab's 4 methods with dispersion span 0.46 eV, or 14% of r²SCAN+rVV10's value."}, {"quantity": "adsorption energy", "definition": "The energy of the adsorbed complex less that of the reactants apart. It's negative where the gas binds. That state is a chemically bound adduct, with Al193–F183 formed. Only places near the reacting sites were searched.", "eV": {"r²SCAN+rVV10": -2.32, "HSE06-D3(BJ)": -2.14, "rev-vdW-DF2": -1.91, "RPBE": -0.35, "ωB97M-V": -2.23}, "agreement": "The slab's 4 methods with dispersion agree on the sign, and span 0.41 eV, or 18% of r²SCAN+rVV10's value. RPBE, without dispersion, has the same sign as r²SCAN+rVV10."}, {"quantity": "reaction energy", "definition": "The energy of the products apart less that of the reactants apart. It's negative where the step releases energy. The surface after was relaxed from this path's end, and may not be in its lowest form.", "eV": {"r²SCAN+rVV10": 0.99, "HSE06-D3(BJ)": 1.02, "rev-vdW-DF2": 0.94, "RPBE": 1.3, "ωB97M-V": 0.97}, "agreement": "The slab's 4 methods with dispersion agree on the sign, and span 0.08 eV, or 8% of r²SCAN+rVV10's value. RPBE, without dispersion, has the same sign as r²SCAN+rVV10."}, {"quantity": "reaction energy before anything leaves", "definition": "The energy of the path's end less that of the reactants apart.", "eV": {"r²SCAN+rVV10": -1.46, "HSE06-D3(BJ)": -1.2, "rev-vdW-DF2": -1.11, "RPBE": 0.64, "ωB97M-V": -1.43}, "agreement": "The slab's 4 methods with dispersion agree on the sign, and span 0.35 eV, or 24% of r²SCAN+rVV10's value. RPBE, without dispersion, has the opposite sign to r²SCAN+rVV10."}, {"quantity": "desorption energy of what leaves", "definition": "The energy of the products apart less that of the path's end. It includes the surface's relaxation afterwards, and no barrier to it was searched for.", "eV": {"r²SCAN+rVV10": 2.45, "HSE06-D3(BJ)": 2.22, "rev-vdW-DF2": 2.05, "RPBE": 0.66, "ωB97M-V": 2.4}, "agreement": "The slab's 4 methods with dispersion agree on the sign, and span 0.40 eV, or 16% of r²SCAN+rVV10's value. RPBE, without dispersion, has the same sign as r²SCAN+rVV10."}, {"quantity": "reaction energy once the surface has settled", "definition": "The same equation's energy, with the surface after in the lowest form that a separate search found for the ligand on that atom. It was relaxed by DFT, at a cutoff of 570 eV throughout, and no path to it was calculated. This record's doubts don't cover that form.", "eV": {"r²SCAN+rVV10": 0.36, "rev-vdW-DF2": 0.34, "RPBE": 0.73, "HSE06-D3(BJ)": 0.41, "ωB97M-V": 0.36}, "agreement": "The slab's 4 methods with dispersion agree on the sign, and span 0.07 eV, or 19% of r²SCAN+rVV10's value. RPBE, without dispersion, has the same sign as r²SCAN+rVV10."}, {"quantity": "energy of the deepest bound state that a separate search found", "definition": "From the reactants apart. The potential proposed it, and DFT relaxed it. The way into it wasn't calculated. In it the exchange is done, and the molecule that is to leave is still adsorbed. It has the bonds Al16–C201 1.96, Al45–F183 1.78, F101–Al193 1.81, F183–Al193 1.83, Al193–C194 1.94 and Al193–C208 1.96 Å.", "eV": {"r²SCAN+rVV10": -2.5, "HSE06-D3(BJ)": -2.31, "rev-vdW-DF2": -2.11, "RPBE": -0.64, "ωB97M-V": -2.46}, "agreement": "The slab's 4 methods with dispersion agree on the sign, and span 0.39 eV, or 16% of r²SCAN+rVV10's value. RPBE, without dispersion, has the same sign as r²SCAN+rVV10."}, {"quantity": "rise from that state", "definition": "The energy of the leaving gas and the surface after the step, less that state's. It is the leaving molecule's desorption (with any later settling of the surface), after the exchange, from the most strongly bound state that a separate search found. It matters only if the molecule reaches that state. The other values count from the path's own states.", "eV": {"r²SCAN+rVV10": 3.5, "HSE06-D3(BJ)": 3.33, "rev-vdW-DF2": 3.06, "RPBE": 1.94, "ωB97M-V": 3.43}, "agreement": "The slab's 4 methods with dispersion span 0.44 eV, or 13% of r²SCAN+rVV10's value."}], "notes": ["Where two minima follow each other on the path, the saddle between them wasn't located. They can differ in conformation or in bonding.", "No rate is given, since the barrier or the vibrations that were calculated don't support one."], "states": {"about": "All of these are r²SCAN+rVV10's, unless a key names another method. An atom's number is its place in the cell, and a bonded neighbour is any atom within about 1.3 times the sum of the covalent radii, which at a saddle can be a mere contact. Energies count from the surface before the step, with any arriving gas far away. An imaginary wavenumber is from DFT's curvature along a direction that the optimiser's model gave, so its size is a lower limit. Stiff vibrations are the harmonic ones above 1300 cm⁻¹, of the atoms around the reacting bonds alone. A slab's gap and edges are those of the whole thin slab at its k-points, surface states and underside included, so they aren't the material's own. Where a molecule has no bound empty level, its LUMO is a state of its box. The dipole is the whole cell's, and is positive where its positive end is on top.", "in_order": [{"state": "the surface before the step", "is": "a minimum", "lengths_Å": {"F101–Al16": 1.76}, "bonded_neighbours_Å": {"Al16": "F102 1.73, F103 1.75, F101 1.76, F100 1.76, F104 1.76", "F101": "Al16 1.76, Al15 1.84"}, "bader_charges_e": {"Al16": 2.66, "F101": -0.89}, "gap_eV": {"r²SCAN+rVV10": 6.76, "HSE06-D3(BJ)": 8.19}, "band_edges_from_the_vacuum_eV": {"r²SCAN+rVV10": {"highest_filled": -10.18, "lowest_empty": -3.42}, "HSE06-D3(BJ)": {"highest_filled": -11.36, "lowest_empty": -3.17}}, "dipole_e_Å": 0.0}, {"state": "the arriving gas", "is": "a molecule of AlC₆H₁₅", "lengths_Å": {"Al193–C201": 1.96}, "stiff_vibrations_per_cm": [1432, 2979, 3008], "bonded_neighbours_Å": {"Al193": "C208 1.96, C194 1.96, C201 1.96", "C201": "H204 1.10, H203 1.10, C202 1.53, Al193 1.96"}, "bader_charges_e": {"Al193": 2.32, "C201": -0.7}, "homo_lumo_gap_eV": {"r²SCAN+rVV10": 5.06, "HSE06-D3(BJ)": 5.73}}, {"state": "the adsorbed complex", "is": "a minimum off the path, the lowest that was found with the gas whole, which may lie at another site", "energy_eV": -2.32, "lengths_Å": {"Al193–C201": 1.95, "Al193–F183": 1.83, "C208–Al16": 2.04}, "stiff_vibrations_per_cm": [1439, 2991, 3038], "bonded_neighbours_Å": {"Al16": "F103 1.80, F101 1.82, F104 1.83, F100 1.87, F102 1.88, C208 2.04", "F183": "Al45 1.78, Al193 1.83", "Al193": "F183 1.83, C201 1.95, C194 1.96, C208 2.27, H210 2.01", "C201": "H204 1.10, H203 1.10, C202 1.54, Al193 1.95", "C208": "H211 1.10, H210 1.11, C209 1.53, Al16 2.04, Al193 2.27"}, "bader_charges_e": {"Al16": 2.61, "F183": -0.91, "Al193": 2.4, "C201": -0.7, "C208": -0.73, "sum over the atoms from the gas": 0.18}, "gap_eV": {"r²SCAN+rVV10": 4.13, "HSE06-D3(BJ)": 5.01}, "dipole_e_Å": 0.94, "other_bonds_since_the_reactants": "Al16–C208, F183–Al193 and Al193–H210 formed"}, {"state": "the path's start", "is": "a minimum", "energy_eV": -1.55, "lengths_Å": {"C201–Al16": 2.92, "Al193–F101": 3.14, "Al193–C201": 2.02, "F101–Al16": 1.76}, "other_bonds_since_the_reactants": "Al16–H204, Al31–H213 and F177–Al193 formed"}, {"state": "intermediate 1", "is": "a minimum", "energy_eV": -1.68, "lengths_Å": {"C201–Al16": 2.15, "Al193–F101": 2.86, "Al193–C201": 2.15, "F101–Al16": 1.79}, "other_bonds_since_the_reactants": "Al31–H213 and F177–Al193 formed"}, {"state": "saddle 1", "is": "a saddle", "energy_eV": -1.62, "lengths_Å": {"C201–Al16": 2.04, "Al193–F101": 2.99, "Al193–C201": 2.35, "F101–Al16": 1.82}, "angles_deg": {"Al193–C201–Al16": 109, "F101–Al16–C201": 94, "C201–Al193–F101": 63, "Al16–F101–Al193": 93}, "imaginary_wavenumber_per_cm": 125, "stiff_vibrations_per_cm": [1460, 2852, 3003], "bonded_neighbours_Å": {"Al16": "F103 1.80, F101 1.82, F104 1.82, F100 1.84, F102 1.92, C201 2.04", "F101": "Al15 1.75, Al16 1.82", "Al193": "F177 1.86, C194 1.95, C208 1.97, C201 2.35, H203 2.00", "C201": "H204 1.10, H203 1.12, C202 1.56, Al16 2.04, Al193 2.35"}, "bader_charges_e": {"Al16": 2.61, "F101": -0.91, "Al193": 2.41, "C201": -0.82}, "gap_eV": {"r²SCAN+rVV10": 4.16, "HSE06-D3(BJ)": 5.04}, "dipole_e_Å": 1.01, "other_bonds_since_the_reactants": "Al31–H213, F177–Al193 and Al193–H203 formed"}, {"state": "intermediate 2", "is": "a minimum", "energy_eV": -1.75, "lengths_Å": {"C201–Al16": 2.01, "Al193–F101": 3.22, "Al193–C201": 2.62, "F101–Al16": 1.85}, "stiff_vibrations_per_cm": [1472, 2733, 3064], "bonded_neighbours_Å": {"Al16": "F103 1.81, F104 1.82, F100 1.84, F101 1.85, F102 1.91, C201 2.01", "F101": "Al15 1.74, Al16 1.85", "Al193": "F177 1.84, C194 1.94, C208 1.96, H203 1.95", "C201": "H204 1.09, H203 1.13, C202 1.54, Al16 2.01"}, "bader_charges_e": {"Al16": 2.6, "F101": -0.9, "Al193": 2.39, "C201": -0.59}, "gap_eV": {"r²SCAN+rVV10": 4.33, "HSE06-D3(BJ)": 5.21}, "dipole_e_Å": 1.11, "other_bonds_since_the_reactants": "F177–Al193 and Al193–H203 formed"}, {"state": "intermediate 3", "is": "a minimum", "energy_eV": -1.68, "lengths_Å": {"C201–Al16": 1.99, "Al193–F101": 3.37, "Al193–C201": 3.35, "F101–Al16": 1.86}, "other_bonds_since_the_reactants": "F177–Al193, Al193–C202 and Al193–H205 formed"}, {"state": "saddle 2", "is": "a saddle", "energy_eV": -1.46, "lengths_Å": {"C201–Al16": 1.97, "Al193–F101": 2.19, "Al193–C201": 3.05, "F101–Al16": 2.1}, "angles_deg": {"Al193–C201–Al16": 94, "F101–Al16–C201": 84, "C201–Al193–F101": 60, "Al16–F101–Al193": 121}, "imaginary_wavenumber_per_cm": 48, "stiff_vibrations_per_cm": [1461, 3034, 3068], "bonded_neighbours_Å": {"Al16": "F104 1.81, F103 1.82, F100 1.84, F102 1.92, F101 2.10, C201 1.97", "F101": "Al15 1.81, Al16 2.10, Al193 2.19", "Al193": "F177 1.86, F101 2.19, C194 1.94, C208 1.97", "C201": "H204 1.09, H203 1.09, C202 1.53, Al16 1.97"}, "bader_charges_e": {"Al16": 2.58, "F101": -0.92, "Al193": 2.4, "C201": -0.65}, "gap_eV": {"r²SCAN+rVV10": 4.16, "HSE06-D3(BJ)": 5.09}, "dipole_e_Å": 0.89, "other_bonds_since_the_reactants": "F177–Al193 formed"}, {"state": "the path's end", "is": "a minimum", "energy_eV": -1.46, "lengths_Å": {"C201–Al16": 1.96, "Al193–F101": 2.07, "Al193–C201": 3.07, "F101–Al16": 2.19}, "stiff_vibrations_per_cm": [1459, 3036, 3070], "bonded_neighbours_Å": {"Al16": "F104 1.80, F103 1.81, F100 1.83, F102 1.92, F101 2.19, C201 1.96", "F101": "Al15 1.82, Al193 2.07, Al16 2.19", "Al193": "F177 1.87, F101 2.07, C194 1.94, C208 1.97", "C201": "H204 1.09, H203 1.09, C202 1.53, Al16 1.96"}, "bader_charges_e": {"Al16": 2.58, "F101": -0.92, "Al193": 2.41, "C201": -0.66}, "gap_eV": {"r²SCAN+rVV10": 4.15, "HSE06-D3(BJ)": 5.08}, "dipole_e_Å": 0.84, "other_bonds_since_the_reactants": "F177–Al193 formed"}, {"state": "the surface after the step", "is": "a minimum", "lengths_Å": {"C201–Al16": 1.98}, "stiff_vibrations_per_cm": [1422, 2820, 3091], "bonded_neighbours_Å": {"Al16": "F102 1.77, F104 1.79, F103 1.81, F100 1.83, C201 1.98", "C201": "H203 1.09, H204 1.12, C202 1.53, Al16 1.98"}, "bader_charges_e": {"Al16": 2.58, "C201": -0.85}, "gap_eV": {"r²SCAN+rVV10": 5.23, "HSE06-D3(BJ)": 6.12}, "band_edges_from_the_vacuum_eV": {"r²SCAN+rVV10": {"highest_filled": -8.41, "lowest_empty": -3.19}, "HSE06-D3(BJ)": {"highest_filled": -9.06, "lowest_empty": -2.94}}, "dipole_e_Å": 0.26}, {"state": "the leaving gas", "is": "a molecule of AlC₄H₁₀F", "lengths_Å": {"Al193–F101": 1.66}, "bonded_neighbours_Å": {"F101": "Al193 1.66", "Al193": "F101 1.66, C194 1.95, C208 1.95"}, "bader_charges_e": {"F101": -0.89, "Al193": 2.39}, "homo_lumo_gap_eV": {"r²SCAN+rVV10": 5.49, "HSE06-D3(BJ)": 6.04}}]}, "structures": {"about": "Positions in Å of the reacting groups and the atoms that hold them, with the vacuum along +z. The minima and saddles are r²SCAN+rVV10's. The slab is periodic in its plane, so two bonded atoms may be printed a cell apart.", "the path's start": "Al15 11.12 7.30 14.85; Al16 10.94 3.85 14.65; Al31 7.62 7.33 14.65; F100 12.68 4.12 14.47; F101 10.70 5.57 14.92; F102 10.57 4.12 12.93; F103 9.25 3.51 15.06; F104 11.23 2.11 14.43; F177 10.92 7.39 16.57; Al193 10.72 6.13 18.01; C194 12.06 6.85 19.25; C195 12.34 5.98 20.49; H196 11.77 7.85 19.57; H197 13.00 6.99 18.70; H198 12.70 4.99 20.21; H199 11.44 5.84 21.09; H200 13.10 6.42 21.15; C201 11.22 4.23 17.52; C202 10.44 3.33 18.50; H203 12.30 4.12 17.68; H204 11.09 3.72 16.52; H205 9.38 3.30 18.25; H206 10.52 3.73 19.51; H207 10.82 2.31 18.52; C208 8.78 6.45 18.37; C209 8.00 7.22 17.30; H210 8.72 7.04 19.29; H211 8.26 5.52 18.57; H212 6.94 7.37 17.53; H213 8.03 6.56 16.40; H214 8.45 8.20 17.09", "saddle 1": "Al15 11.13 7.30 14.82; Al16 10.96 3.83 14.88; Al31 7.61 7.34 14.62; F100 12.72 4.14 14.41; F101 10.65 5.62 14.83; F102 10.60 4.05 13.01; F103 9.20 3.50 15.04; F104 11.22 2.08 14.44; F177 11.02 7.25 16.60; Al193 10.80 5.86 17.82; C194 12.30 6.17 19.03; C195 12.70 5.06 20.00; H196 12.07 7.09 19.59; H197 13.17 6.43 18.41; H198 12.96 4.14 19.47; H199 11.88 4.81 20.69; H200 13.56 5.33 20.61; C201 11.35 3.78 16.88; C202 10.38 3.28 17.99; H203 12.13 4.47 17.28; H204 12.09 2.98 16.77; H205 9.34 3.25 17.66; H206 10.40 3.90 18.91; H207 10.66 2.29 18.32; C208 8.91 6.17 18.23; C209 8.09 7.10 17.33; H210 8.98 6.65 19.22; H211 8.34 5.25 18.39; H212 7.10 7.33 17.73; H213 7.89 6.50 16.42; H214 8.60 8.03 17.11", "saddle 2": "Al15 11.14 7.38 14.76; Al16 11.04 3.71 14.88; Al31 7.61 7.33 14.57; F100 12.74 4.19 14.37; F101 10.70 5.73 15.36; F102 10.65 4.17 13.05; F103 9.24 3.53 14.97; F104 11.25 2.02 14.27; F177 10.93 7.82 16.46; Al193 10.37 6.34 17.44; C194 11.85 6.38 18.70; C195 12.06 5.37 19.83; H196 11.74 7.39 19.12; H197 12.76 6.44 18.09; H198 12.32 4.39 19.44; H199 11.17 5.26 20.46; H200 12.88 5.68 20.49; C201 11.40 3.54 16.80; C202 10.14 3.62 17.68; H203 12.13 4.30 17.11; H204 11.89 2.59 17.03; H205 9.44 4.44 17.41; H206 10.35 3.70 18.75; H207 9.50 2.75 17.53; C208 8.47 6.84 17.52; C209 8.27 8.25 18.08; H210 7.87 6.11 18.08; H211 8.00 6.73 16.52; H212 7.21 8.55 18.07; H213 8.82 9.01 17.53; H214 8.60 8.29 19.12", "the path's end": "Al15 11.14 7.40 14.76; Al16 11.05 3.68 14.87; Al31 7.61 7.33 14.57; F100 12.74 4.19 14.37; F101 10.70 5.77 15.43; F102 10.65 4.17 13.06; F103 9.25 3.53 14.97; F104 11.26 2.01 14.26; F177 10.92 7.90 16.44; Al193 10.39 6.37 17.38; C194 11.86 6.40 18.64; C195 12.06 5.41 19.79; H196 11.77 7.42 19.05; H197 12.78 6.44 18.03; H198 12.32 4.42 19.41; H199 11.17 5.31 20.40; H200 12.88 5.72 20.44; C201 11.40 3.52 16.80; C202 10.15 3.59 17.68; H203 12.13 4.28 17.10; H204 11.90 2.58 17.02; H205 9.46 4.43 17.44; H206 10.37 3.65 18.75; H207 9.51 2.73 17.52; C208 8.48 6.85 17.50; C209 8.27 8.25 18.09; H210 7.90 6.10 18.06; H211 7.99 6.76 16.51; H212 7.22 8.53 18.11; H213 8.81 9.02 17.55; H214 8.63 8.27 19.12", "the deeper bound state": "Al16 11.01 3.75 14.93; Al44 14.63 7.31 14.68; Al45 14.45 3.86 14.77; F100 12.76 4.13 14.38; F101 14.96 6.93 16.38; F102 10.64 4.14 13.03; F103 9.21 3.52 15.00; F104 11.22 2.04 14.32; F177 10.72 5.63 15.10; F183 14.29 4.41 16.45; Al193 14.57 5.74 17.68; C194 16.20 5.26 18.60; C195 16.74 6.37 19.51; H196 16.96 5.01 17.85; H197 16.07 4.34 19.18; H198 16.94 7.29 18.95; H199 17.69 6.09 19.99; H200 16.04 6.62 20.31; C201 11.40 3.58 16.85; C202 10.19 3.61 17.79; H203 12.04 4.43 17.12; H204 12.00 2.69 17.07; H205 10.48 3.59 18.84; H206 9.54 2.75 17.62; H207 9.57 4.50 17.64; C208 12.95 6.44 18.56; C209 11.89 7.28 17.84; H210 13.38 7.06 19.36; H211 12.45 5.62 19.09; H212 11.32 6.65 17.14; H213 12.35 8.12 17.30; H214 11.16 7.70 18.53"}, "notes_on_the_results": {"doubts": ["The path's start lies 0.76 eV above the adsorbed complex. No path up to it was converged, so a higher saddle may lie there.", "In intermediate 2 the ligand has already passed, and Al193 has bonded to F177 in place of F101. The path then goes on to the named atom, and any saddle on that stretch may not be needed.", "This path leaves the surface 0.63 eV above its lowest form, so its reaction energy, and any rise to its products, overstate what the exchange has to cost."]}, "run_times": ["search for a molecule's low forms with the learned potential OrbMol-v2, 2 runs (16 to 22 atoms): 86 to 101 s each on 8 vCPUs (AMD EPYC).", "search for the step's paths with the learned potential PET-MAD and D3(BJ), 2 runs (214 atoms): 11,406 to 17,057 s each on 16 vCPUs (AMD EPYC, Intel Xeon).", "r²SCAN+rVV10 relaxation, with the learned potential PET-MAD choosing the steps, 16 runs (192 to 214 atoms): 77 to 861 s each on 16 vCPUs (AMD EPYC, AMD EPYC 9755, Intel Xeon, Intel Xeon 6975P-C, Intel Xeon Platinum 8488C).", "r²SCAN+rVV10 single point, with a search for lower electronic states, 23 runs (192 to 214 atoms): 75 to 358 s each on 16 vCPUs (AMD EPYC, AMD EPYC 9755, Intel Xeon, Intel Xeon 6975P-C).", "r²SCAN+rVV10 relaxation of a molecule in the DFT code, with the learned potential PET-MAD choosing the steps, 4 runs (16 to 22 atoms): 30 to 105 s each on 8 vCPUs (AMD EPYC, AMD EPYC 9755, Intel Xeon).", "r²SCAN+rVV10 single point of a molecule in the DFT code, with a search for lower electronic states, 6 runs (16 to 22 atoms): 47 to 114 s each on 8 vCPUs (AMD EPYC, AMD EPYC 9755, Intel Xeon).", "r²SCAN+rVV10 search for saddles and their ends in the DFT code, with the learned potential PET-MAD choosing the steps, 2 runs (214 atoms): 3,857 to 17,279 s each on 16 vCPUs (AMD EPYC).", "search for the lowest product with the learned potential PET-MAD and D3(BJ) (214 atoms): 591 s on 16 vCPUs (Intel Xeon).", "rev-vdW-DF2 single point of a molecule in the DFT code, with a search for lower electronic states, 4 runs (16 to 22 atoms): 55 to 99 s each on 8 vCPUs (AMD EPYC, Intel Xeon).", "RPBE single point of a molecule in the DFT code, with a search for lower electronic states, 4 runs (16 to 22 atoms): 22 to 29 s each on 8 vCPUs (AMD EPYC, Intel Xeon).", "HSE06-D3(BJ) single point of a molecule in the DFT code, with a search for lower electronic states (22 atoms): 39 s on 16 vCPUs (AMD EPYC).", "ωB97M-V single point of a molecule in the DFT code, with a search for lower electronic states (22 atoms): 91 s on 16 vCPUs (AMD EPYC).", "HSE06-D3(BJ) single point of a molecule in the DFT code, with a search for lower electronic states (16 atoms): 125 s on 8 vCPUs (Intel Xeon).", "ωB97M-V single point of a molecule in the DFT code, with a search for lower electronic states (16 atoms): 188 s on 8 vCPUs (Intel Xeon).", "rev-vdW-DF2 single point, with a search for lower electronic states, 7 runs (192 to 214 atoms): 48 to 169 s each on 16 vCPUs (AMD EPYC, Intel Xeon, Intel Xeon 6975P-C).", "RPBE single point, with a search for lower electronic states, 7 runs (192 to 214 atoms): 39 to 169 s each on 16 vCPUs (AMD EPYC, AMD EPYC 9755, Intel Xeon, Intel Xeon 6975P-C).", "HSE06-D3(BJ) single point, with a search for lower electronic states, 5 runs (192 to 214 atoms): 20 to 26 s each on one H100.", "ωB97M-V single point, with a search for lower electronic states, 2 runs (192 atoms): 36 to 45 s each on one H200.", "ωB97M-V single point, with a search for lower electronic states, 4 runs (198 to 214 atoms): 46 to 52 s each on one H100.", "r²SCAN+rVV10 force constants by finite differences in the DFT code, 10 runs (192 to 214 atoms): 607 to 3,090 s each on 16 vCPUs (AMD EPYC, AMD EPYC 9755, Intel Xeon).", "r²SCAN+rVV10 force constants by finite differences in the DFT code, 2 runs (16 to 22 atoms): 202 to 553 s each on 8 vCPUs (Intel Xeon).", "rev-vdW-DF2 single points on 5 structures in the DFT code, with a search for lower electronic states (214 atoms): 756 s on 16 vCPUs (AMD EPYC 9755).", "RPBE single points on 5 structures in the DFT code, with a search for lower electronic states (214 atoms): 280 s on 16 vCPUs (AMD EPYC).", "HSE06-D3(BJ) single points on 5 structures in the DFT code, with a search for lower electronic states (214 atoms): 100 s on one H100.", "ωB97M-V single points on 5 structures in the DFT code, with a search for lower electronic states (214 atoms): 242 s on one H100.", "search for bound states with the learned potential PET-MAD and D3(BJ) (214 atoms): 520 s on 16 vCPUs (Intel Xeon).", "HSE06-D3(BJ) single point, with a search for lower electronic states (192 atoms): 16 s on one H200.", "search for low forms with the learned potential PET-MAD and D3(BJ) (198 atoms): 2,536 s on 16 vCPUs (AMD EPYC).", "HSE06-D3(BJ) single point, with a search for lower electronic states (198 atoms): 661 s on 16 vCPUs (Intel Xeon).", "a run of the DFT code that needed more memory (198 atoms): 626 s on 16 vCPUs (AMD EPYC).", "ωB97M-V single point, with a search for lower electronic states (198 atoms): 933 s on 32 vCPUs (Intel Xeon).", "r²SCAN+rVV10 relaxation of a molecule in the DFT code, with the learned potential OrbMol-v2 choosing the steps, 2 runs (16 to 22 atoms): 45 to 56 s each on 16 vCPUs (AMD EPYC).", "HSE06-D3(BJ) single point of a molecule in the DFT code, with a search for lower electronic states, 2 runs (16 to 22 atoms): 11 to 19 s each on one H200.", "ωB97M-V single point of a molecule in the DFT code, with a search for lower electronic states, 2 runs (16 to 22 atoms): 24 to 29 s each on one H200."]}